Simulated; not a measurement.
{"formula": "Al2S3", "space_group": "I4_1/amd", "property": "spin–orbit splittings at the band edges", "method": {"name": "r²SCAN with spin–orbit coupling", "program": "dft", "known_error": "In our tests on 11 semiconductors with no atom heavier than tellurium, r²SCAN's split-off energies were typically 5% under the measured ones (in Carrier and Wei, arXiv:cond-mat/0403409), while its gaps are usually too narrow, and its spin splittings have had only one test against measurement (Sakano et al., arXiv:1205.3005)."}, "notes": ["The bands, and so the gap, were made self-consistent with spin–orbit coupling, with no atom moved.", "The crystal has an inversion, which with time reversal keeps every level twofold, so no band's spins are split.", "Coordinates of k are in the reciprocal axes of the conventional cell.", "The remaining notes are on the crystal's structure and ground state.", "The gap in r²SCAN is typically 20 to 30% too narrow, by our tests."], "structure": {"origin_choice": 2, "cell": {"a": 7.05, "c": 29.953}, "sites": [["Al", "8c", 0, 0, 0], ["Al", "8e", 0, 0.25, 0.2047], ["Al", "16h", 0, 0.0206, 0.6683], ["S", "16h", 0, 0.0073, 0.7496], ["S", "16h", 0, 0.013, 0.078], ["S", "16h", 0, 0.0192, 0.4131]], "relaxed_in": "r²SCAN", "starting_structure": "a calculated one from the Materials Project"}, "values": {"r²SCAN_gap_without_the_coupling_eV": 2.07, "r²SCAN_gap_with_the_coupling_eV": 2.07, "valence_top_at": "near k = (0.5, 0, 0.46)", "conduction_bottom_at": "Γ", "valence_spin_splitting_meV": 0, "valence_spin_splitting_coefficient_α_eV_Å": 0, "conduction_spin_splitting_meV": 0, "conduction_spin_splitting_coefficient_α_eV_Å": 0}, "measured": ["Measured on Al2S3 (α, P61): band gap 4.1 eV (300 K).", "Measured on Al2S3 (P61): band gap 4.1 eV."], "ground_state": {"method": "r²SCAN", "program": "dft", "energy_above_hull_meV_per_atom": 0, "magnetic_order": "none"}, "notes_on_the_results": {"notes": ["Without the coupling, the conduction edge at Γ has three levels within 103 meV. With it, the second pair of levels there lies 101 meV higher than the first, and the third 105 meV higher. The closest fit to one threefold level has a split-off energy of 6.3 meV. That doesn't count as a value, since unrelated levels can fit so small an energy by chance.", "Without the coupling, the valence edge isn't a threefold level that lies clear of the other bands, so it gets no split-off energy."]}, "run_times": {"this_property": ["r²SCAN+SOC single point with band energies (40 atoms, 25 k-points, with a search for the band edges): 26 min on 16 vCPUs (AMD EPYC)."]}}